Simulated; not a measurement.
{"formula": "LaFeCoGe2", "space_group": "I-4m2", "property": "magnetic moments under pressure", "method": {"name": "r²SCAN, from cells of slightly less and more volume with the shape and atoms relaxed, at 0 K", "program": "dft", "known_error": "In our tests of r²SCAN on three strongly magnetic metals, the net moment's fall with pressure was within 12% of the measured one in two of them, but three times too small in YFe₂, and in 29 crystals whose d ln m/d ln V was 1 or more, another meta-GGA found no magnetic order in half, and typically differed by a factor of two in the rest."}, "notes": ["The remaining notes are on the crystal's structure and ground state.", "r²SCAN puts the magnetic metals Cr, Fe and Co too low in energy beside many of their compounds, so one that has been made can seem unstable, most of all where that element is among its competing phases.", "r²SCAN can give a metal moments that are too large, or that the real one lacks, and can choose the wrong order."], "caution": "Some of these results are doubtful; see the notes after them.", "structure": {"cell": {"a": 4.151, "c": 10.388}, "sites": [["La", "2a", 0, 0, 0], ["Fe", "2c", 0, 0.5, 0.25], ["Co", "2d", 0, 0.5, 0.75], ["Ge", "4e", 0, 0, 0.3682]], "relaxed_in": "r²SCAN", "starting_structure": "a calculated one from the Alexandria database"}, "values": {"log_moment_slope_with_log_volume": 0.99, "hydrostatic_bulk_modulus_GPa": 96.5}, "ground_state": {"method": "r²SCAN", "program": "dft", "energy_above_hull_meV_per_atom": 79, "magnetic_order": "antiferromagnetic"}, "notes_on_the_results": {"notes": ["With 2% less and more volume (steps of 0.02 in ln V), and the shape and atoms relaxed, in the same magnetic order, the pressure changes by +2.02 and −1.84 GPa, which is a bulk modulus of 96.5 GPa. Each 1% of volume changes a by 0.29% and c by 0.41%.", "The integral of the spin density's size, which is 0.94 μB per atom, changes by −2.09% when squeezed and by +1.89% when stretched, so d ln m/d ln V is 0.99.", "Its elastic constants didn't settle whether the structure is mechanically stable, and these results are for it with its symmetry kept.", "The remaining notes are on the crystal's structure and ground state.", "In its magnetic order, a distortion strains the crystal by up to 0.8%, which is averaged out in the structure that is given."]}, "run_times": {"this_property": ["r²SCAN relaxation in a fixed cell, 6 runs (10 atoms, 560 k-points, spin-polarised): from 28 s (1 step) to 62 s (3 steps) on 16 vCPUs (AMD EPYC), summing to 4.5 min."]}}